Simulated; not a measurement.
{"formula": "Cu2CdSiSe2S2", "space_group": "C2", "property": "point defect", "of": {"defect": "S vacancy"}, "method": {"name": "r²SCAN supercell at one k-point, searched from several starting structures in PBEsol, corrected for its size, and set against HSE06's band edges", "program": "VASP 6.6.1, with our DFT code for the band edges and the permittivity, and pydefect 0.10.1 for the correction", "known_error": "Seven anion vacancies' levels were 0.6 eV from measured ones on average; formation energies were 0.5 eV off for Schottky and Frenkel pairs, nearly all in halides, and a like calculation of neutral oxygen vacancies was 0.8 eV off."}, "notes": ["Charges from +2 to −2 were calculated, in a supercell of 48 atoms whose images lie 10.3 Å apart. There, at one mean-value k-point, away from Γ, VASP relaxed 14 defect structures with PBEsol, and then, with r²SCAN, the best at each charge that the defect held. A relaxation stops, often at its first step in the second functional, once it is predicted to gain under 4 meV more in the first or 8 meV in the second, and that gain is counted. One that runs out of steps may have up to 50 meV left. The size correction (after Kumagai and Oba) uses a static permittivity of 9.6 to 10.7 by axis.", "The remaining notes are on the crystal's structure and ground state.", "r²SCAN puts Cu's and Ag's filled d levels too high, so such a compound's gap is typically 0.6 to 1.1 eV too narrow, and can close."], "caution": "Some of these results are doubtful; see the notes after them.", "structure": {"cell": {"a": 11.878, "b": 5.59, "c": 5.598, "beta": 117.18}, "sites": [["Cu", "4c", 0.2504, 0, 0.2791], ["Cd", "2a", 0, 0.4972, 0], ["Si", "2b", 0, 0.018, 0.5], ["Se", "4c", 0.1342, 0.7866, 0.8546], ["S", "4c", 0.1269, 0.2277, 0.4059]], "relaxed_in": "r²SCAN", "starting_structure": "a calculated one from the Open Quantum Materials Database"}, "values": {"host_band_gap_eV": 1.86, "stable_charges": [2, 0, -1], "transition_levels": [{"charges": "+2/0", "above_valence_band_eV": 0.22, "below_conduction_band_eV": 1.65}, {"charges": "0/-1", "above_valence_band_eV": 1.74, "below_conduction_band_eV": 0.12}], "formation_energy_with_fermi_level_at_valence_band_top_eV": {"+2": 1.29, "+1": 2.04, "0": 1.72, "-1": 3.47, "-2": 5.4}, "formation_energy_with_fermi_level_in_mid_gap_eV": 1.72, "growth_for_these_energies": {"favours_the_defect": "most", "chemical_potentials_from_elements_at_0_K_eV": {"S": -0.99}, "in_equilibrium_with": ["the phases into which the crystal would decompose, in its place", "solid CdSe from the Materials Project", "solid Cu₄Si from our own calculations", "solid Cd₄SiSe₆ from the Materials Project", "solid Cu₅Si₂S₇ (structure by analogy)", "solid Cu₂CdSiSe₄ from the Materials Project"]}, "unpaired_electrons": {"+2": 0, "0": 0, "-1": 1}}, "ground_state": {"method": "r²SCAN", "program": "our DFT code", "energy_above_hull_meV_per_atom": 12, "magnetic_order": "none"}, "notes_on_the_results": {"notes": ["Aligned by the mean electrostatic potential, HSE06's valence-band top lies 0.65 eV below r²SCAN's, and its conduction-band bottom 0.13 eV above r²SCAN's, whose gap is 1.08 eV with the supercell's settings. Unless it is said below, a deep level stays put while those edges move, so its depth changes by that edge's shift.", "The level (+2/0) takes more than one electron at once (negative U), and there the charge +1 lies 0.54 eV higher.", "At a charge of +2, its nearest Si (at first 2.16 Å away) moves about 0.65 Å outwards, its 2 nearest Cu (at first 2.28 Å away) move about 0.7 Å outwards, and its nearest Cd (at first 2.56 Å away) moves about 0.7 Å outwards. At a charge of 0, its nearest Si (at first 2.16 Å away) moves about 0.2 Å inwards, its 2 nearest Cu (at first 2.28 Å away) move about 0.7 Å outwards, and its nearest Cd (at first 2.56 Å away) moves about 0.8 Å inwards. At a charge of −1, with one unpaired electron and 55% of the atoms' spin on two Cu, one Cd and one Si, one Cu atom nearby moves 1.2 Å towards the site, and then has 1 Si at 2.41 Å, 1 Cd at 2.58 Å, 1 Cu at 2.61 Å and 2 Se at 2.84 Å.", "At a charge of −2 it or the atoms near it can rearrange, but the best such structure that was found misses being stable by 0.07 eV where it comes nearest: one Cu atom nearby moves 1.7 Å, into the empty site, and then has 1 Si at 2.24 Å, 1 Cu at 2.47 Å and 1 Cd at 2.49 Å.", "These energies put the crystal 12 meV per atom above its competing phases of other formulas, which is within the functional's error, so it is taken as level with them, which narrows the chemical potentials' range or fixes them.", "That near the valence-band top, and at so high a charge, (+2/0) may not lie in the gap at all, given the error of the correction for the cell's size.", "The level (+2/0) lies inside r²SCAN's own valence band, and would leave the gap if it moved with that edge to HSE06's. The level (0/−1) lies inside r²SCAN's own conduction band, and would leave the gap if it moved with that edge to HSE06's. Only the nearest neighbours are listed, so longer bonds may be left out."]}, "run_times": {"this_property": ["Our DFT code, r²SCAN single point (8 atoms, 60 k-points): 9 s on 4 vCPUs (Intel Xeon 6975P-C).", "Our DFT code, HSE06 single point with band energies (8 atoms, 5×5×5 k-mesh, bands at 2 k-points): 2.1 min on 16 vCPUs (AMD EPYC).", "Our DFT code, r²SCAN single point with band energies (8 atoms, 128 k-points, bands at 4 k-points): 16 s on 4 vCPUs (AMD EPYC).", "Our DFT code, r²SCAN DFPT Γ-point phonons, permittivity and Born charges with their ground state (8 atoms, 128 k-points, 363-point k-mesh for the density and further k-points of its own for the field's response): 6.0 min on 4 vCPUs (Intel Xeon 6975P-C).", "pydefect, finite-size charge corrections, 14 runs: 2 to 3 s each on 4 vCPUs (AMD EPYC), summing to 34 s.", "Its runs, timed or not, include those on the perfect crystal, and any on an element, but not those behind its hull of competing phases."]}}